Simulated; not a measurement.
{"formula": "RbAg2AsO4", "space_group": "I-42m", "property": "Bader charges", "method": {"name": "r²SCAN, with Bader's analysis of the density", "program": "our DFT code", "known_error": "In our tests on over 100 crystals, our DFT code's and VASP's mean charges of an element differed by 0.01 e in the median, and by about 0.3 e at most, in perchlorates, where our DFT code's match a calculation with all the electrons."}, "notes": ["A Bader charge is not an oxidation state: in a salt it's usually smaller, and in an alloy it also counts how the atoms share the space.", "Our own script averages the atoms' charges, and gives any maximum of the density on a bond between two like atoms of a non-metal or metalloid to those atoms.", "The remaining notes are on the crystal's structure and ground state.", "r²SCAN puts Cu's and Ag's filled d levels too high, so such a compound's gap is typically 0.8 to 1.5 eV too narrow, and can close."], "values": {"mean_charges_e": {"Rb": 0.85, "Ag": 0.64, "As": 2.75, "O": -1.22}, "mean_basin_volumes_Å3": {"Rb": 22.3, "Ag": 20.1, "As": 7.9, "O": 14.2}}, "structure": {"cell": {"a": 5.907, "c": 7.3}, "sites": [["Rb", "2a", 0, 0, 0], ["Ag", "4d", 0, 0.5, 0.25], ["As", "2b", 0, 0, 0.5], ["O", "8i", 0.1675, 0.1675, 0.3671]], "relaxed_in": "r²SCAN", "starting_structure": "a calculated one, made by putting other elements into a structure from the Materials Project or the Crystallography Open Database and relaxing it with the learned potential PET-OMat"}, "ground_state": {"method": "r²SCAN", "program": "our DFT code", "energy_above_hull_meV_per_atom": 0, "magnetic_order": "none"}, "run_times": {"this_property": ["Our DFT code, r²SCAN single point with Bader charges (8 atoms, 7×7×7 k-mesh): 8 s on 4 vCPUs (AMD EPYC)."]}}